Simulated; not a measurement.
{"formula": "La2ZrAu3Al4", "space_group": "P-4m2", "property": "relaxed structure and formation energy", "method": {"name": "r²SCAN", "program": "our DFT code", "known_error": "On alloys and other crystals with few anions or none in our tests, it missed measured formation enthalpies by 0.05 eV per atom and volumes by 1.5% on average. Its competing phases and elements may have used any of our builds. Put on one zero, their energies agreed within 0.13 meV per atom in nine of ten, but about one magnetic run in fifty ended in another state."}, "notes": ["A learned potential took the relaxation's first steps, and DFT finished it. No distortion of lower symmetry was looked for, except any that an order of spins or orbitals brings, so the crystal may be unstable against one.", "The values with spin–orbit coupling rest on a further run, with no atom moved. All the others leave it out. In our tests on six compounds, our DFT code and VASP differed by 0.01 eV per atom on average in the coupling's effect on the formation energy.", "The hull is built from a list of measured and predicted phases of these elements, in the same method. Most of those were relaxed by a learned potential and then loosely by DFT, which in a few left the potential's cell as it was.", "In our tests the cohesive energies of 22 transition metals missed by 0.4 eV per atom on average, and a compound carries its elements' errors in proportion.", "The states at the Fermi level are averaged over about 0.1 eV.", "A label such as Au1 counts that element's sites, in the structure's order.", "Our list of phases has no other structure of this formula, so none was compared."], "structure": {"cell": {"a": 4.374, "c": 11.315}, "sites": [["La", "2g", 0, 0.5, 0.2559], ["Zr", "1a", 0, 0, 0], ["Au", "1b", 0.5, 0.5, 0], ["Au", "2g", 0, 0.5, 0.6235], ["Al", "1c", 0.5, 0.5, 0.5], ["Al", "1d", 0, 0, 0.5], ["Al", "2g", 0, 0.5, 0.8486]], "relaxed_in": "r²SCAN", "before_relaxation": {"source": "a calculated one from the Alexandria database", "space_group": "P-4m2", "cell": {"a": 4.395, "c": 11.328}, "sites": [["La", "2g", 0, 0.5, 0.2558], ["Zr", "1a", 0, 0, 0], ["Au", "1b", 0.5, 0.5, 0], ["Au", "2g", 0, 0.5, 0.624], ["Al", "1c", 0.5, 0.5, 0.5], ["Al", "1d", 0, 0, 0.5], ["Al", "2g", 0, 0.5, 0.8492]]}}, "values": {"formation_energy_eV_per_atom": -0.702, "energy_above_hull_meV_per_atom": 79, "cohesive_energy_eV_per_atom": 4.52, "band_gap_eV": 0.0, "states_at_fermi_level_per_eV_per_atom": 0.55, "unenhanced_sommerfeld_coefficient_mJ_per_K2_per_mol_of_atoms": 1.29, "density_g_per_cm3": 8.19, "volume_Å3_per_atom": 21.65, "magnetic_order": "none", "formation_energy_with_spin_orbit_eV_per_atom": -0.733, "band_gap_with_spin_orbit_eV": 0.0, "states_at_fermi_level_with_spin_orbit_per_eV_per_atom": 0.51, "dimensions_of_bonding": 3, "is_polar": false, "nearest_neighbours_Å": {"Au–Al": 2.55, "Zr–Al": 2.78, "La–Al": 3.31}, "neighbours": {"La": "8 Al (4 at 3.31 and 4 at 3.52 Å), 6 Au (4 at 3.38 and 2 at 3.63 Å) and 2 Zr at 3.63 Å", "Zr": "4 Al at 2.78 Å, 4 Au at 3.09 Å and 4 La at 3.63 Å [distorted cuboctahedron]", "Au1": "4 Al at 2.78 Å, 4 Zr at 3.09 Å and 4 La at 3.63 Å [distorted cuboctahedron]", "Au2": "5 Al (1 at 2.55 and 4 at 2.60 Å) and 4 La at 3.38 Å", "Al1 and Al2": "4 Au at 2.60 Å, 4 Al at 3.09 Å and 4 La at 3.52 Å [distorted cuboctahedron]", "Al3": "3 Au (1 at 2.55 and 2 at 2.78 Å), 2 Zr at 2.78 Å and 4 La at 3.31 Å"}, "lowest_mixture_of_other_formulas": [{"formula": "LaAuAl", "space_group": "Imm2", "share_of_atoms": 0.45, "formation_energy_eV_per_atom": -0.818, "structure_is_from": "OQMD"}, {"formula": "Zr2AuAl3", "space_group": "R-3m", "share_of_atoms": 0.3, "formation_energy_eV_per_atom": -0.683, "structure_is_by_analogy": true}, {"formula": "LaAu2Al2", "space_group": "P4/nmm", "share_of_atoms": 0.25, "formation_energy_eV_per_atom": -0.83, "structure_is_by_analogy": true}], "energy_above_that_mixture_meV_per_atom": 79}, "notes_on_the_results": {"notes": ["The formation energy is relative to double hcp La, ω-Zr (lower in r²SCAN than its usual form), fcc Au and fcc Al.", "No lower state came from starting with parallel or opposed spins."]}, "run_times": {"relaxation_and_ground_state": ["The learned potential PET-MAD, first guess at the structure, which DFT may not use (10 atoms): 13 s on 4 vCPUs (Intel Xeon).", "Our DFT code, r²SCAN single point, 8 runs: from 10 s (10 atoms, 144 k-points, light settings) to 47 s (20 atoms, 72 k-points, spin-polarised, light settings) on 4 vCPUs, summing to 3.1 min.", "Our DFT code, r²SCAN single point (20 atoms, 72 k-points, spin-polarised, light settings): 24 s on 16 vCPUs (AMD EPYC).", "Our DFT code, r²SCAN relaxation (10 atoms, 196 k-points, 5 steps): 9 s on 16 vCPUs (AMD EPYC).", "Our DFT code, r²SCAN single point with band energies (10 atoms, 196 k-points, bands at 121 k-points): 11 s on 16 vCPUs (AMD EPYC).", "Our DFT code, r²SCAN single point with density of states (10 atoms, 147 k-points, 1,176-point k-mesh for the density of states): 10 s on 16 vCPUs (AMD EPYC).", "Our DFT code, r²SCAN+SOC single point with density of states (10 atoms, 147 k-points, 1,176-point k-mesh for the density of states): 32 s on 16 vCPUs (AMD EPYC).", "Together these used 36 vCPU-minutes."]}}